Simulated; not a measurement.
{"formula": "Nd2Br3", "space_group": "C2/m", "property": "relaxed structure and formation energy", "method": {"name": "r²SCAN+rVV10", "program": "our DFT code"}, "notes": ["A learned potential took the relaxation's first steps, and DFT finished it. No distortion of lower symmetry was looked for, except any that an order of spins or orbitals brings, so the crystal may be unstable against one.", "The hull is built from a list of measured and predicted phases of these elements, in the same method. Most of those were relaxed by a learned potential and then loosely by DFT, which in a few left the potential's cell as it was.", "A label such as Nd1 counts that element's sites, in the structure's order.", "The formation energy is relative to double hcp Nd and solid Br₂.", "Our list of phases has no other structure of this formula, so none was compared.", "Nd is calculated as trivalent, with its 4f electrons held in the core, so their moment and levels are left out. Its PAW file is pslibrary's, regenerated with an added f projector that was set by agreement with VASP."], "caution": "Some of these results are doubtful; see the notes after them.", "structure": {"cell": {"a": 16.246, "b": 4.088, "c": 10.877, "beta": 117.76}, "sites": [["Nd", "4i", 0.0876, 0, 0.4478], ["Nd", "4i", 0.3621, 0, 0.2074], ["Br", "4i", 0.155, 0, 0.0121], ["Br", "4i", 0.2679, 0, 0.3802], ["Br", "4i", 0.451, 0, 0.7723]], "relaxed_in": "r²SCAN+rVV10", "before_relaxation": {"source": "a calculated one from the Alexandria database", "space_group": "C2/m", "cell": {"a": 17.102, "b": 4.134, "c": 11.259, "beta": 120.04}, "sites": [["Nd", "4i", 0.0839, 0, 0.4521], ["Nd", "4i", 0.3613, 0, 0.2105], ["Br", "4i", 0.1589, 0, 0.0059], ["Br", "4i", 0.2734, 0, 0.3791], ["Br", "4i", 0.4574, 0, 0.7634]]}}, "values": {"formation_energy_eV_per_atom": -1.79, "energy_above_hull_meV_per_atom": 0, "band_gap_eV": 0.53, "gap_is_direct": false, "least_direct_gap_eV": 0.67, "density_g_per_cm3": 5.49, "volume_Å3_per_atom": 31.96, "magnetic_order_without_4f_moments": "none", "dimensions_of_bonding": 3, "is_polar": false, "nearest_neighbours_Å": {"Nd–Br": 2.92}, "neighbours": {"Nd1": "5 Br (2 at 2.98, 2 at 3.02 and 1 at 3.34 Å) and 1 Nd at 3.52 Å", "Nd2": "5 Br at 2.92 to 3.06 Å", "Br1": "3 Nd (1 at 3.03 and 2 at 3.06 Å)", "Br2": "4 Nd (1 at 2.92, 2 at 3.02 and 1 at 3.34 Å)", "Br3": "3 Nd (1 at 2.94 and 2 at 2.98 Å)"}, "lowest_mixture_of_other_formulas": [{"formula": "NdBr2", "space_group": "P6_3/mmc", "share_of_atoms": 0.9, "formation_energy_eV_per_atom": -1.977, "structure_is_by_analogy": true}, {"formula": "Nd", "share_of_atoms": 0.1}], "energy_above_that_mixture_meV_per_atom": -11}, "notes_on_the_results": {"notes": ["With a gap as narrow as this crystal's, r²SCAN+rVV10 can put the wrong valley lowest, as it does in Ge.", "Through its 5 Br, Nd1 shares edges with 4 Nd, and corners with 5 Nd (Nd–Br–Nd 83 to 157°). Through its 5 Br, Nd2 shares edges with 2 Nd, and corners with 7 Nd (Nd–Br–Nd 83 to 157°).", "Holding 4f in the core leaves false steps in formation energy from one lanthanide to the next. The energy above the hull mostly cancels these steps. A frozen 4f shell overstates the lanthanides' contraction. In our r²SCAN tests against measured cells, insulators' volumes were typically 2% too large with Pr or Nd and 1 to 2% too small with Dy to Tm, against 0.5% too large with Y, La or Lu. Nd is really divalent in salts such as its diiodide, but is held trivalent here. This crystal's salt-forming anions can't take three electrons from each Nd, so it may really hold Nd²⁺, with another gap, volume and energy, or lie above a mixture that does.", "No moments survive from a start with parallel spins.", "The band gap is indirect, from a point near k = (0, 0.4, 0.5) to the zone-boundary point k = (0, 0, 0.5). The least direct gap lies at a point near k = (1, 0.42, 0). Here k is in the reciprocal axes of the conventional cell."], "on_the_method": {"known_error": "On compounds with a large volume per atom in our tests, it missed measured formation enthalpies by 0.06 eV per atom and volumes by 1.7% on average. Its competing phases and elements may have used any of our builds. Put on one zero, their energies agreed within 0.13 meV per atom in nine of ten, but about one magnetic run in fifty ended in another state."}}, "run_times": {"relaxation_and_ground_state": ["The learned potential PET-OMat, first guess at the structure, which DFT may not use (10 atoms): 10 s on 4 vCPUs (AMD EPYC).", "Our DFT code, r²SCAN+rVV10 single point (10 atoms, 36 k-points, spin-polarised): 14 s on 4 vCPUs (AMD EPYC).", "Our DFT code, r²SCAN+rVV10 single point, 2 runs (10 atoms): 8 s (135 k-points) and 12 s (160 k-points) on 16 vCPUs.", "Our DFT code, r²SCAN+rVV10 relaxation (10 atoms, 60 k-points, 9 steps): 13 s on 16 vCPUs (Intel Xeon).", "Our DFT code, r²SCAN+rVV10 single point with band energies, 3 runs (10 atoms, 81 k-points): from 4 s (bands at 25 k-points) to 30 s (bands at 133 k-points) on 16 vCPUs, summing to 40 s.", "Together these used 21 vCPU-minutes."]}}